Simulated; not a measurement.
{"formula": "La2YAg", "space_group": "P4mm", "property": "Bader charges", "method": {"name": "r²SCAN, with Bader's analysis of the density", "program": "our DFT code", "known_error": "In our tests on over 100 crystals, our DFT code's and VASP's mean charges of an element differed by 0.01 e in the median, and by about 0.3 e at most, in perchlorates, where our DFT code's match a calculation with all the electrons."}, "notes": ["Sites are numbered by element in the order of the structure's list, and are given only where an element's atoms differ by 0.05 e or more.", "A Bader charge is not an oxidation state: in a salt it's usually smaller, and in an alloy it also counts how the atoms share the space.", "Our own script averages the atoms' charges, and gives any maximum of the density on a bond between two like atoms of a non-metal or metalloid to those atoms.", "Electrons between the atoms, as in an electride, count as an atom's unless the density has a maximum there.", "The remaining notes are on the crystal's structure and ground state.", "r²SCAN can give a metal moments that are too large, or that the real one lacks, and can choose the wrong order."], "values": {"mean_charges_e": {"La": 0.31, "Y": 0.99, "Ag": -1.57}, "charges_of_unlike_sites_e": {"La1": 0.63, "La2": 0.0}, "mean_basin_volumes_Å3": {"La": 34.2, "Y": 23.6, "Ag": 32.6}, "electrons_outside_the_atoms_per_formula_unit": 0.04}, "structure": {"cell": {"a": 3.729, "c": 8.989}, "sites": [["La", "1a", 0, 0, 0], ["La", "1b", 0.5, 0.5, 0.2995], ["Y", "1a", 0, 0, 0.5856], ["Ag", "1b", 0.5, 0.5, 0.7681]], "relaxed_in": "r²SCAN", "starting_structure": "a calculated one from the Alexandria database"}, "ground_state": {"method": "r²SCAN", "program": "our DFT code", "energy_above_hull_meV_per_atom": 14, "magnetic_order": "antiferromagnetic"}, "notes_on_the_results": {"notes": ["The density has maxima away from the nuclei, whose 0.04 electrons per formula unit belong to no atom."]}, "run_times": {"this_property": ["Our DFT code, r²SCAN single point with Bader charges (8 atoms, 900 k-points, spin-polarised): 2.7 min on 16 vCPUs (AMD EPYC)."]}}